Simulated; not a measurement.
{"formula": "BaIr2GaP", "space_group": "I4mm", "property": "plasma frequency and Fermi velocity", "method": {"name": "r²SCAN", "program": "The DFT code and BoltzTraP2 26.3.1", "known_error": "In our tests on 28 metals, its plasma frequencies missed the measured ones by 13% in the median and were mostly too high, most of all in the magnets Fe and FeSn, at 1.7 and 2.6 times the measured."}, "notes": ["BoltzTraP2 interpolated the bands from 525 irreducible k-points. The sums over the Fermi surface are at 300 K, without spin–orbit coupling. The plasma frequency is Drude's, unscreened. All electrons are taken to have one mean free path λ, which isn't calculated. Correlations that make electrons heavier are left out."], "structure": {"cell": {"a": 4.1, "c": 12.338}, "sites": [["Ba", "2a", 0, 0, 0], ["Ir", "4b", 0, 0.5, 0.232], ["Ga", "2a", 0, 0, 0.3464], ["P", "2a", 0, 0, 0.6453]], "relaxed_in": "r²SCAN", "starting_structure": "a calculated one from the Open Quantum Materials Database"}, "values": {"plasma_frequency_eV": 2.95, "rms_fermi_velocity_1e5_m_per_s": 5.98, "resistivity_times_mean_free_path_1e-16_ohm_m2": 34.4, "lowest_plasma_frequency_eV": 2.55, "highest_plasma_frequency_eV": 3.62, "resistivity_times_mean_free_path_along_best_axis_1e-16_ohm_m2": 24.9, "resistivity_times_mean_free_path_along_worst_axis_1e-16_ohm_m2": 42.6}, "ground_state": {"method": "r²SCAN", "program": "dft", "energy_above_hull_meV_per_atom": 0, "magnetic_order": "none"}, "notes_on_the_results": {"notes": ["The plasma frequency is 2.55 eV in the ab plane and 3.62 along c, with a root mean square of 2.95. On their own k-mesh, these sums have 0.19 states per eV and atom at the Fermi level.", "The resistivity times λ is 42.6 × 10⁻¹⁶ Ω m² in the ab plane and 24.9 along c, with a harmonic mean of 34.4."]}, "run_times": {"this_property": ["r²SCAN single point with band energies, 4 runs (5 atoms, 400 k-points): from 17 s (bands at 87 k-points) to 36 s (bands at 320 k-points) on 4 vCPUs (AMD EPYC), summing to 1.9 min.", "r²SCAN single point with band energies (5 atoms, 400 k-points, bands at 525 k-points): 11 s on 16 vCPUs (AMD EPYC).", "BoltzTraP2, band interpolation and Boltzmann transport, 3 runs (5 atoms, 5 bands): from 4 s (87 irreducible k-points) to 6 s (525 irreducible k-points) on 4 vCPUs (AMD EPYC), summing to 15 s.", "Together these used 11 vCPU-minutes."]}}